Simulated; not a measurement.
{"formula": "Mg2Si", "space_group": "Pnma", "property": "phonon-limited electrical resistivity", "method": {"name": "Harmonic phonons and their coupling to the electrons by linear response in r²SCAN, without spin–orbit coupling, and then the Boltzmann equation, whose result our own script scales to the converged plasma energy", "program": "dft", "known_error": "In our tests it gave 0.35 to 1.6 times the measured resistivities of 37 compounds, and typically 0.85 times."}, "notes": ["The mesh of phonons stands for a supercell 12 Å wide. The electrons' smearing of 0.4 eV, with which the phonons were calculated, can hide a weak charge-density wave. For the sums over the Fermi surface, the phonons and their coupling were interpolated onto a much denser mesh.", "The resistivity that is given without an axis is the inverse of the conductivity's mean over directions, the mean free path is a mean too, and the plasma energy a root mean square.", "In our tests on 20 superconductors, λ in r²SCAN was typically 1.5 times the value inferred from experiment."], "structure": {"cell": {"a": 6.993, "b": 4.197, "c": 7.99}, "sites": [["Mg", "4c", 0.0318, 0.25, 0.166], ["Mg", "4c", 0.1402, 0.25, 0.5613], ["Si", "4c", 0.253, 0.25, 0.876]], "relaxed_in": "r²SCAN", "starting_structure": "a calculated one from the Open Quantum Materials Database"}, "values": {"resistivity_300K_microohm_cm": 59, "resistivity_by_axis_300K_microohm_cm": {"a": 47, "b": 56, "c": 83}, "resistivity_rise_300K_percent_per_K": 0.38, "resistivity_77K_microohm_cm": 8.1, "resistivity_of_8nm_wire_along_best_of_three_axes_300K_microohm_cm": 88, "current_weighted_mean_free_path_300K_nm": 11, "drude_lifetime_300K_fs": 17, "electronic_thermal_conductivity_by_wiedemann_franz_300K_W_per_m_K": 12, "plasma_energy_eV": 2.2, "plasma_energy_by_axis_eV": {"a": 2.4, "b": 2.3, "c": 1.8}, "root_mean_square_fermi_speed_1e6_m_per_s": 0.56, "states_of_both_spins_at_fermi_level_per_eV_per_atom": 0.12, "electron_phonon_coupling_lambda": 0.23, "transport_electron_phonon_coupling": 0.26, "phonon_energy_below_which_half_of_the_transport_coupling_lies_meV": 18, "phonon_energy_below_which_half_of_the_resistivity_at_77K_lies_meV": 14}, "ground_state": {"method": "r²SCAN", "program": "dft", "energy_above_hull_meV_per_atom": 89, "magnetic_order": "none"}, "notes_on_the_results": {"notes": ["In μΩ cm, the resistivity is 1207 times the transport coupling, λ_tr, over the square of the plasma energy in eV, times 0.94 for how fully 300 K excites the phonons, and times 0.95 for the rest: the current favours the states that scatter least, and the bands change within kT of the Fermi level. The rise with temperature and the value at 77 K are by Ziman's formula, which at 77 K lay 10 to 80% above the full Boltzmann equation in our tests.", "The wire is a square one along a, the best of three directions at right angles, whose walls scatter every electron diffusely. Wires in other directions may differ: in our two tests on cubic metals, they gave up to 7% more in NiAl, and about twice as much in ReO₃.", "The mean free path isn't scaled to the converged plasma energy, and its convergence with the mesh for the Fermi surface wasn't checked. With an eighth of the points on the mesh for the Fermi surface, the resistivity comes out 4% lower, and changes by up to 7% along single directions, and the wire's differs by 11%. That is usually mostly the coarser mesh's own error, and no error bar. The full mesh's density of states is within 3% of the converged one. The phonons' own mesh wasn't refined. At q = (0, 0, 0.5), q = (0, 0.5, 0.5), q = (0.5, 0, 0.5) and q = (0.5, 0.5, 0.5) in the reciprocal axes of the cell that is given, where a distortion would double the primitive cell, the phonons are merely interpolated, so an instability there could be missed.", "The remaining notes are on the crystal's structure and ground state.", "The crystal lies 89 meV per atom above another structure of this formula, a measured one (COD 1537740) in space group Fm-3m."]}, "run_times": {"this_property": ["r²SCAN single point (12 atoms, 54 k-points): 9 s on 4 vCPUs (AMD EPYC).", "r²SCAN single point (12 atoms, 400 k-points): 12 s on 16 vCPUs (AMD EPYC).", "r²SCAN relaxation (12 atoms, 168 k-points, 2 steps): 8 s on 16 vCPUs (AMD EPYC).", "r²SCAN DFPT electron–phonon coupling with its ground state, Boltzmann resistivity and Eliashberg equations (12 atoms, 216 k-points, 8-point q-mesh, 4,096-point fine k- and q-mesh): 72 min on 60 vCPUs (Intel Xeon).", "Together these used 72 vCPU-hours."]}}